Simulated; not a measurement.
{"material": "amorphous SiO₂/largely crystalline HfO₂ with an oxide layer of 75% Dy and 25% Ge", "family": "dipole layers between amorphous silica and largely crystalline hafnia", "design": {"dopant": "Ge", "codopant": "Dy", "share": 75}, "added_cations_1e14_per_cm2": {"Dy": 5.44, "Ge": 1.81}, "method": "Learned potentials made this structure. NEP89 quenched the two films, and PET-MAD relaxed them, and then, with every mass set to 25 u, melted the middle of the stack at 5000 K, held it at 3200 K for 4.5 ps, cooled it to 1400 K in 9 ps and then to 100 K, and relaxed it. r²SCAN in our DFT code at 500 eV (PAW, Γ point, dipole correction) then relaxed it for up to 12 steps, towards 0.12 eV/Å. Atoms tagged 0 stayed where the potentials put them, and those tagged 2 moved as one body. The undoped stacks' and crystalline oxides' values were calculated beforehand in our DFT code, with the same PAW files. A threshold shift is the vacuum step of a blank, which is the same stack with a layer of HfO₂, less this stack's. The learned potential is poor for open 4f shells, so it melted Y in place of Dy, and only the DFT relaxation tells the two apart. There Dy is trivalent, with its 4f electrons held in the core, so their levels are left out of the gap.", "check_against_measurements": "This method missed its check: for six elements, differences between mean shifts were 0.32 V off, where 0.25 was allowed and predicting no change gives 0.44. That supports a large change's direction, and not its size. The other quantities are unchecked. Measured with Dy alone, in other stacks: about −0.25 V from a 1 nm cap, of which an unknown share reached the interface (Van Elshocht et al., Journal of Vacuum Science and Technology B 27, 209, 2009). No measured shift was compared for Ge.", "limits": "There is no silicon channel, gate metal or fixed charge, and the layer was put at the interface by hand. The potentials have no explicit long-range electrostatics. PET-MAD's energies favour large dipoles more than r²SCAN's do, so it probably exaggerates differences between layers. The slab's free faces can set its gap. The melt's height is fixed by an assumed volume for each oxide, which the added thickness mostly repeats.", "note": "This is one small glass. Its step scatters from glass to glass by 0.6 to 1.2 V, depending on the layer, so only the mean of many is a prediction. A state's shares are as our DFT code divides it among the atoms, and another division would give other shares.", "caution": "Some of these results are doubtful; see the notes after them.", "zero_of_the_shifts": "The blank only adds HfO₂ to HfO₂, which should shift nothing, yet its vacuum step lies 0.26 ± 0.05 V from that of the stack with no layer, for an unknown cause. So the zero of these shifts is unsure by about that much, and those from the blank were mostly more negative than the measured ones.", "threshold_shift_of_all_cells_V": {"mean": -0.312, "standard_error": 0.073, "cells": 125, "mean_from_the_stack_with_no_layer": -0.043}, "r2SCAN": {"vacuum_step_hafnia_less_silica_eV": -0.512, "slab_gap_eV": 3.975, "highest_filled_state_shares": {"O": 0.95, "Si": 0.0, "Hf": 0.04, "Dy": 0.0, "Ge": 0.0}, "lowest_empty_state_shares": {"O": 0.66, "Si": 0.12, "Hf": 0.06, "Dy": 0.15, "Ge": 0.02}, "threshold_shift_V": -1.08, "largest_force_left_eV_per_angstrom": 0.116, "dopants": {"Dy": {"effective_coordination_number": 5.06, "oxygen_bond_angstrom": 2.246, "share_of_its_oxygens_on_Si": 0.54, "share_of_its_oxygens_on_Hf": 0.54}, "Ge": {"effective_coordination_number": 4.71, "oxygen_bond_angstrom": 1.834, "share_of_its_oxygens_on_Si": 0.2, "share_of_its_oxygens_on_Hf": 0.8}}, "Si_O_Si_bridges": 42, "oxygens_on_one_Si": 12, "O_O_bonds": 0}, "structure_from_the_learned_potentials": {"cell_angstrom": [10.5, 10.5, 29.0], "elements": "O O O Si O Si O Si O O O Si Si O Si O Si O O Si O O O Si Si O O O Si Si O Si O Si O Si O Si O Si O O Si O Si O O O O Si O O O O O O O O O O Si O Si O Si O O O O O Si O O O O O Hf O Hf Hf Hf Hf O O O O Hf O O Hf O O Hf O O Hf O O Hf O O O Hf O O O O Hf O Hf Hf O O O Hf O Hf O Hf O Hf O O Hf O O O O O O O O O O Hf Hf O Hf O Hf O O Hf O O Dy Ge Dy Ge O O Dy O O Dy O O O O O Dy O O O Dy", "tags": "000101100101110000010110110111000110101010011011010010101100001101010001111121112211212122222212221121112121221222111212111222212112112122122112111111111111111111111", "positions_angstrom": [[5.747, 2.725, 7.56], [1.735, 3.892, 5.592], [0.318, 4.396, 7.738], [6.54, 2.747, 8.977], [6.294, 5.914, 7.421], [5.284, 3.72, 11.711], [1.813, 3.99, 10.022], [0.259, 4.372, 6.111], [9.318, 0.576, 5.33], [8.33, 6.421, 12.44], [5.131, 6.697, 5.325], [9.778, 9.918, 10.639], [0.608, 4.905, 9.293], [1.627, 1.901, 11.779], [8.843, 1.992, 5.99], [10.344, 5.91, 5.708], [7.461, 5.685, 8.522], [9.013, 8.357, 5.97], [1.593, 8.544, 7.694], [6.775, 10.291, 10.144], [6.5, 4.325, 5.37], [5.82, 9.168, 9.403], [10.258, 10.309, 12.16], [5.953, 2.95, 5.971], [1.526, 8.036, 9.238], [6.008, 7.661, 12.225], [3.918, 0.04, 8.557], [9.841, 4.733, 10.271], [8.816, 7.351, 13.818], [4.291, 8.967, 8.875], [9.634, 3.344, 5.5], [9.035, 6.769, 6.172], [1.346, 0.962, 8.362], [1.998, 3.512, 11.568], [5.841, 2.735, 12.931], [6.416, 5.857, 5.791], [0.35, 8.836, 10.069], [2.049, 9.017, 6.212], [7.043, 1.205, 9.283], [10.226, 0.905, 8.393], [7.189, 6.448, 9.957], [4.352, 7.884, 7.663], [3.193, 3.701, 6.32], [1.197, 6.452, 9.268], [6.865, 6.512, 11.557], [0.735, 9.336, 5.354], [3.042, 8.41, 9.814], [6.061, 5.097, 11.858], [9.304, 1.963, 7.559], [7.264, 2.665, 13.887], [8.743, 6.346, 7.745], [9.842, 10.011, 7.667], [7.938, 8.717, 13.777], [4.4, 3.028, 5.407], [8.21, 9.532, 10.485], [3.531, 5.275, 6.801], [5.544, 3.054, 10.257], [3.658, 3.51, 11.926], [7.236, 1.981, 5.655], [2.794, 10.474, 6.319], [9.833, 9.723, 6.066], [7.792, 6.409, 5.217], [1.147, 0.586, 12.658], [8.561, 2.31, 12.968], [3.943, 6.858, 6.427], [9.868, 0.884, 9.941], [7.516, 4.09, 8.84], [10.372, 7.665, 13.981], [2.828, 7.73, 5.614], [3.059, 2.506, 7.442], [2.815, 0.906, 7.672], [6.023, 0.169, 11.493], [9.058, 0.417, 19.452], [0.155, 5.471, 17.817], [0.264, 2.914, 18.106], [3.847, 7.956, 14.483], [0.45, 5.63, 23.353], [5.784, 6.578, 15.275], [9.148, 4.208, 18.452], [0.342, 1.604, 19.608], [2.201, 8.294, 22.248], [7.449, 5.63, 23.353], [4.805, 10.428, 14.158], [2.209, 5.62, 19.609], [7.45, 6.883, 21.769], [5.704, 7.975, 20.183], [9.199, 8.294, 22.251], [2.221, 2.582, 20.098], [7.447, 4.159, 21.965], [5.696, 3.043, 22.255], [0.448, 9.409, 21.965], [9.198, 4.482, 23.78], [7.45, 0.378, 23.359], [7.447, 1.632, 21.777], [2.299, 8.167, 20.025], [0.449, 0.377, 23.359], [5.704, 9.731, 23.78], [2.199, 4.48, 23.783], [5.66, 0.402, 16.341], [5.83, 4.055, 16.151], [7.452, 9.411, 21.962], [5.893, 5.502, 19.563], [5.652, 4.054, 18.118], [7.688, 5.339, 17.395], [5.694, 1.675, 23.731], [9.104, 5.604, 19.843], [2.197, 6.923, 23.721], [0.438, 6.71, 19.639], [5.699, 6.926, 23.723], [3.948, 5.63, 23.351], [4.092, 6.712, 19.599], [3.946, 4.157, 21.963], [9.197, 9.729, 23.783], [9.201, 1.673, 23.731], [3.74, 6.879, 16.243], [0.96, 0.059, 18.553], [5.757, 8.431, 14.139], [2.196, 1.67, 23.734], [9.332, 9.312, 18.225], [5.696, 4.485, 23.777], [2.629, 9.442, 18.332], [5.549, 2.58, 20.101], [6.46, 0.563, 18.139], [2.197, 3.04, 22.258], [0.449, 6.882, 21.768], [3.949, 6.883, 21.768], [2.202, 9.728, 23.778], [2.175, 5.681, 16.04], [9.201, 6.924, 23.725], [9.511, 9.777, 16.309], [2.13, 8.35, 16.383], [0.449, 1.63, 21.776], [9.274, 8.121, 20.177], [8.538, 6.406, 15.135], [9.197, 3.042, 22.257], [7.427, 6.966, 19.615], [3.946, 1.631, 21.776], [5.702, 8.294, 22.249], [4.056, 7.936, 17.985], [3.951, 0.378, 23.358], [3.954, 9.41, 21.965], [9.168, 2.854, 20.139], [7.392, 1.538, 19.588], [0.449, 4.157, 21.966], [7.108, 1.462, 14.982], [2.671, 9.798, 14.891], [3.872, 1.876, 19.745], [9.456, 4.329, 12.328], [7.045, 5.34, 15.685], [7.782, 8.133, 18.098], [1.057, 4.295, 12.587], [4.338, 0.916, 12.349], [3.701, 0.042, 16.69], [0.79, 0.733, 14.228], [9.052, 0.066, 14.452], [3.972, 2.824, 18.174], [7.469, 3.003, 18.266], [3.697, 0.204, 19.419], [7.652, 4.198, 14.323], [2.501, 10.203, 12.605], [2.146, 4.293, 17.882], [4.131, 5.464, 17.788], [0.354, 7.996, 18.117], [6.34, 9.214, 15.892], [0.357, 6.98, 16.116]]}, "structure_after_r2SCAN": {"cell_angstrom": [10.5, 10.5, 29.0], "elements": "O O O Si O Si O Si O O O Si Si O Si O Si O O Si O O O Si Si O O O Si Si O Si O Si O Si O Si O Si O O Si O Si O O O O Si O O O O O O O O O O Si O Si O Si O O O O O Si O O O O O Hf O Hf Hf Hf Hf O O O O Hf O O Hf O O Hf O O Hf O O Hf O O O Hf O O O O Hf O Hf Hf O O O Hf O Hf O Hf O Hf O O Hf O O O O O O O O O O Hf Hf O Hf O Hf O O Hf O O Dy Ge Dy Ge O O Dy O O Dy O O O O O Dy O O O Dy", "tags": "000101100101110000010110110111000110101010011011010010101100001101010001111121112211212122222212221121112121221222111212111222212112112122122112111111111111111111111", "positions_angstrom": [[5.747, 2.725, 7.56], [1.735, 3.892, 5.592], [0.318, 4.396, 7.738], [6.544, 2.749, 8.974], [6.294, 5.914, 7.421], [5.239, 3.818, 11.638], [1.845, 4.081, 9.947], [0.259, 4.372, 6.111], [9.318, 0.576, 5.33], [8.202, 6.471, 12.283], [5.131, 6.697, 5.325], [9.764, 9.907, 10.601], [0.604, 4.954, 9.265], [1.531, 2.01, 11.569], [8.843, 1.992, 5.99], [10.344, 5.91, 5.708], [7.461, 5.685, 8.522], [9.013, 8.357, 5.97], [1.593, 8.544, 7.694], [6.787, 10.283, 10.126], [6.5, 4.325, 5.37], [5.826, 9.187, 9.364], [10.233, 10.343, 12.107], [5.953, 2.95, 5.971], [1.538, 8.054, 9.238], [5.953, 7.839, 11.97], [3.918, 0.04, 8.557], [9.842, 4.8, 10.239], [8.804, 7.451, 13.547], [4.296, 8.966, 8.871], [9.634, 3.344, 5.5], [9.035, 6.769, 6.172], [1.346, 0.962, 8.362], [1.977, 3.596, 11.488], [5.869, 2.871, 12.824], [6.416, 5.857, 5.791], [0.363, 8.853, 10.053], [2.049, 9.017, 6.212], [7.038, 1.21, 9.275], [10.226, 0.905, 8.393], [7.142, 6.508, 9.867], [4.352, 7.884, 7.663], [3.193, 3.701, 6.32], [1.194, 6.486, 9.227], [6.765, 6.605, 11.434], [0.735, 9.336, 5.354], [3.052, 8.414, 9.81], [5.861, 5.262, 11.729], [9.304, 1.963, 7.559], [7.304, 2.839, 13.734], [8.743, 6.346, 7.745], [9.842, 10.011, 7.667], [8.008, 8.858, 13.455], [4.4, 3.028, 5.407], [8.213, 9.505, 10.409], [3.531, 5.275, 6.801], [5.512, 3.06, 10.222], [3.63, 3.515, 11.854], [7.236, 1.981, 5.655], [2.794, 10.474, 6.319], [9.833, 9.723, 6.066], [7.792, 6.409, 5.217], [1.121, 0.706, 12.474], [8.586, 2.456, 12.797], [3.943, 6.858, 6.427], [9.847, 0.885, 9.926], [7.516, 4.09, 8.84], [10.389, 7.511, 13.527], [2.828, 7.73, 5.614], [3.059, 2.506, 7.442], [2.815, 0.906, 7.672], [6.066, 0.155, 11.497], [9.064, 0.6, 18.958], [0.139, 5.605, 17.379], [0.259, 3.05, 17.654], [3.891, 8.212, 14.15], [0.465, 5.81, 22.912], [5.809, 6.832, 14.94], [9.152, 4.351, 18.054], [0.36, 1.762, 19.163], [2.216, 8.475, 21.807], [7.464, 5.811, 22.912], [4.75, 10.724, 13.929], [2.208, 5.753, 19.168], [7.465, 7.063, 21.328], [5.729, 8.128, 19.728], [9.214, 8.474, 21.81], [2.237, 2.772, 19.629], [7.462, 4.339, 21.524], [5.711, 3.224, 21.814], [0.463, 9.59, 21.524], [9.212, 4.663, 23.339], [7.465, 0.559, 22.918], [7.462, 1.813, 21.336], [2.323, 8.301, 19.638], [0.464, 0.558, 22.918], [5.719, 9.912, 23.339], [2.214, 4.661, 23.342], [5.625, 0.621, 16.058], [5.826, 4.277, 15.764], [7.467, 9.592, 21.521], [5.867, 5.632, 19.223], [5.657, 4.217, 17.753], [7.575, 5.56, 17.166], [5.709, 1.855, 23.29], [9.13, 5.74, 19.45], [2.212, 7.103, 23.28], [0.457, 6.816, 19.239], [5.714, 7.106, 23.282], [3.963, 5.811, 22.91], [4.117, 6.856, 19.196], [3.96, 4.338, 21.522], [9.212, 9.91, 23.342], [9.216, 1.853, 23.29], [3.755, 7.032, 15.851], [0.942, 0.197, 18.131], [5.773, 8.719, 13.821], [2.211, 1.851, 23.293], [9.397, 9.418, 17.857], [5.711, 4.665, 23.336], [2.603, 9.548, 17.97], [5.547, 2.774, 19.656], [6.372, 0.698, 17.865], [2.212, 3.221, 21.817], [0.464, 7.062, 21.327], [3.964, 7.064, 21.327], [2.216, 9.909, 23.337], [2.203, 5.822, 15.634], [9.216, 7.104, 23.284], [9.683, 9.662, 15.88], [2.148, 8.47, 15.998], [0.464, 1.811, 21.335], [9.288, 8.282, 19.728], [8.525, 6.618, 14.938], [9.212, 3.223, 21.816], [7.434, 7.101, 19.152], [3.961, 1.812, 21.335], [5.717, 8.475, 21.808], [4.064, 8.08, 17.584], [3.966, 0.558, 22.917], [3.968, 9.591, 21.524], [9.194, 3.022, 19.703], [7.408, 1.704, 19.181], [0.464, 4.338, 21.525], [7.174, 1.659, 14.839], [2.663, 10.002, 14.629], [3.877, 2.022, 19.303], [9.506, 4.486, 12.326], [7.035, 5.585, 15.408], [7.814, 8.299, 17.662], [1.111, 4.39, 12.549], [4.311, 1.071, 12.081], [3.684, 0.179, 16.405], [0.814, 0.908, 14.038], [9.024, 0.216, 14.232], [4.006, 2.924, 17.696], [7.487, 3.133, 17.809], [3.617, 0.347, 19.066], [7.753, 4.37, 14.122], [2.484, 10.346, 12.339], [2.155, 4.426, 17.442], [4.144, 5.606, 17.4], [0.46, 8.13, 17.76], [6.449, 9.514, 15.521], [0.388, 7.138, 15.738]]}, "notes_on_the_results": {"known_limit": "Where our DFT code holds a lanthanide's 4f shell in the core, it uses pslibrary's PAW files with an added f projector. That projector was set by agreement with VASP, so a repeat in VASP isn't wholly independent. "}, "run_times": ["melt and quench of 2 cells with the learned potential PET-MAD, 64 runs (165 atoms): 2,456 to 5,057 s each on 4 vCPUs (AMD EPYC, Intel Xeon).", "r²SCAN relaxation in our DFT code, 128 runs (165 atoms): 150 to 1,393 s each on 16 vCPUs (AMD EPYC, Intel Xeon).", "HSE06 single point in our DFT code, 3 runs (165 atoms): 461 to 1,679 s each on 16 vCPUs (AMD EPYC, Intel Xeon)."]}